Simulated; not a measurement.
{"formula": "Bi2Ti2O7", "space_group": "C2/m", "property": "point defect", "of": {"defect": "Al on Ti's site"}, "method": {"name": "r²SCAN supercell at one k-point, searched from several starting structures in PBEsol, relaxed in VASP, given its energies by single points in our DFT code, corrected for its size, and set against HSE06's band edges", "program": "VASP 6.6.1 for the supercells' structures, with our DFT code for their energies, our DFT code for the band edges and the permittivity, and pydefect 0.10.1 for the correction", "known_error": "Twenty-four acceptors' levels were 0.26 eV from measured ones on average, and mostly too deep; formation energies were 0.5 eV off for Schottky and Frenkel pairs, nearly all in halides, and a like calculation of neutral oxygen vacancies was 0.8 eV off. All those tests but the oxygen vacancies' had VASP's energies for the supercells, and not our DFT code's. The cells weren't relaxed again in our DFT code, which would usually change the energies only slightly."}, "notes": ["Charges from +3 to −1 were calculated, in a supercell of 66 atoms whose images lie 9.7 Å apart. There, at one mean-value k-point, away from Γ, VASP relaxed 15 defect structures with PBEsol, and then, with r²SCAN, the best at each charge that the defect held. A relaxation stops, often at its first step in the second functional, once it is predicted to gain under 4 meV more in the first or 8 meV in the second, and that gain is counted. One that runs out of steps may have up to 50 meV left. The size correction (after Kumagai and Oba) uses a static permittivity of 14 to 42 by axis.", "This Al has no valence electron left to give once the defect's charge is −1, so at +1 the further holes are on the host's atoms. Only the nearest neighbours are listed, so longer bonds may be left out. In such a compound of Bi and Ti, HSE06's gap may be too wide as well as too narrow, and the levels' depths err with it. The edges' error also passes into the formation energies of charged states, and of those with a shallow or localised carrier.", "The remaining notes are on the crystal's structure and ground state.", "With spin–orbit coupling a gap in r²SCAN is usually too narrow, so it needn't be nearer the real one than the gap without."], "caution": "Some of these results are doubtful; see the notes after them.", "structure": {"cell": {"a": 7.598, "b": 8.203, "c": 5.18, "beta": 96.2}, "sites": [["Bi", "4g", 0, 0.2845, 0], ["Ti", "4i", 0.2391, 0, 0.4594], ["O", "2c", 0, 0, 0.5], ["O", "4i", 0.3922, 0, 0.7719], ["O", "8j", 0.2254, 0.3279, 0.7408]], "relaxed_in": "r²SCAN", "starting_structure": "a calculated one from the Alexandria database"}, "values": {"host_band_gap_eV": 3.86, "stable_charges": [1, -1], "further_charges_may_be_stable": true, "transition_levels": [{"charges": "+1/-1", "above_valence_band_eV": 0.65, "below_conduction_band_eV": 3.21}], "formation_energy_with_fermi_level_at_valence_band_top_eV": {"+1": null, "-1": 1.99}, "formation_energy_with_fermi_level_in_mid_gap_eV": 0.06, "growth_for_these_energies": {"favours_the_defect": "most", "chemical_potentials_from_elements_at_0_K_eV": {"Al": -6.65, "Ti": -7.81}, "in_equilibrium_with": ["the phases into which the crystal would decompose, in its place", "O₂ gas at 1000 K and 1 bar", "solid Bi₂Ti₄O₁₁ from the Materials Project", "solid Bi₂Al₄O₉ from the Materials Project"]}}, "ground_state": {"method": "r²SCAN", "program": "our DFT code", "energy_above_hull_meV_per_atom": 47, "magnetic_order": "none"}, "notes_on_the_results": {"notes": ["Aligned by the mean electrostatic potential, HSE06's valence-band top lies 0.40 eV below r²SCAN's, and its conduction-band bottom 0.36 eV above r²SCAN's, whose gap is 3.10 eV with the supercell's settings. These values leave out spin–orbit coupling, which narrows the ground state's gap by 0.32 eV. Unless it is said below, a deep level stays put while those edges move, so its depth changes by that edge's shift.", "The formation energies and levels are from single points in our DFT code with r²SCAN, at the same k-point, on the structures that VASP relaxed: the perfect cell's and the defect's at charges of +3, +2, +1, 0 and −1, and also as the trapped hole distorts it. The elements' energies are our DFT code's too, as the chemical potentials are. The structures, the spins, the orbitals that decide which states count and the relaxation that follows a capture are VASP's. So are r²SCAN's own gap and band edges above.", "The level (+1/−1) takes more than one electron at once (negative U), and there the charge 0 lies 0.17 eV higher with its hole self-trapped (and its self-interaction taken out).", "At a charge of −1, it has 4 O at 1.78 to 1.81 Å, where Ti had 4 O at 1.79 to 1.89 Å. At a charge of +1, it has 5 O at 1.76 to 1.95 Å, where Ti had 4 O at 1.79 to 1.89 Å, and lies 0.8 Å off the site, and one O atom has moved 0.9 Å towards the defect's site, and two O have formed a bond of 1.53 Å.", "These energies put the crystal 47 meV per atom above its competing phases of other formulas, so it is taken as level with them, which narrows the chemical potentials' range or fixes them.", "The following capture's numbers are only for information, and aren't settled, since one of its two states is never stable. At a charge of 0 the defect can capture an electron from the conduction-band bottom, which frees 3.38 eV. The atoms then move, by 4.3 amu^½ Å in mass-weighted distance, and give 1.31 eV to phonons, so the emission peaks at 2.07 eV. Of that relaxation, 0.34 eV is the correction for the cell's size, mostly for the ions' polarisation beyond it. The motion and its forces are only those within the cell. By the forces that set off that motion, the phonons' mean energy is 44 meV, and so the Huang–Rhys factor is 30. That makes the band 0.57 eV wide at half its height in the cold, and 0.68 eV at 300 K. The two states' parabolas cross 0.82 eV up, which is the classical barrier to capture without light. Any error in HSE06's gap passes into these energies. This capture is at the level (0/−1), 0.48 eV above the valence-band top and 3.38 eV below the conduction-band bottom. That isn't among the levels above, since the state at a charge of 0 misses being stable by 0.17 eV where it comes nearest. In that state the hole traps itself. 71% of its orbital is on one O, with 15% on another O nearby. The first O's bond to Al, of 1.78 Å, lengthens by 0.02 Å, and its 2 bonds to Bi, of 2.24 to 2.40 Å, lengthen by between 0.22 and 0.27 Å.", "A state at a charge of +3 isn't counted, since this method can't put a further, loosely held hole on the same footing as the trapped first one.", "With the Fermi level at the valence-band top, the formation energy is 1.51 eV at a charge of 0. By these runs that charge is never stable.", "O₂ is taken as no richer than at 1000 K and 1 bar, and all else is at 0 K. With the Fermi level less than 1.87 eV below the conduction-band bottom its energy is below zero, so it would form until it had pushed the Fermi level back.", "With two or more holes, this defect may have a lower structure than the search found, since two O atoms can then bond, and not every pair was tried. So the values that this is likeliest to change aren't given, and the others are for the structures that were found.", "The remaining notes are on the crystal's structure and ground state.", "Another structure of this formula, one from the Materials Project in space group Pna2_1, lies 29 meV per atom below the crystal.", "Without spin–orbit coupling, a wide gap in r²SCAN of an oxide of Bi is typically within about 10% of the measured edge of absorption."]}, "run_times": {"this_property": ["Our DFT code, r²SCAN single point, 8 runs: from 7 s (11 atoms, 54 k-points) to 39 s (66 atoms, 1 k-point, spin-polarised) on 4 vCPUs, summing to 3.2 min.", "Our DFT code, HSE06 single point with band energies (11 atoms, 36 k-points, bands at 4 k-points): 45 s on 16 vCPUs (AMD EPYC).", "Our DFT code, r²SCAN single point with band energies, 2 runs (11 atoms, 128 k-points): 8 s (bands at 4 k-points) and 9 s (bands at 16 k-points) on 4 vCPUs.", "Our DFT code, r²SCAN DFPT Γ-point phonons, permittivity and Born charges with their ground state (11 atoms, 54 k-points, further k-points of its own for the field's response): 20 s on 16 vCPUs (AMD EPYC).", "pydefect, finite-size charge corrections, 21 runs: 2 to 4 s each on 4 vCPUs (AMD EPYC), summing to 49 s.", "Its runs, timed or not, include those on the perfect crystal, and any on an element, but not those behind its hull of competing phases."]}}